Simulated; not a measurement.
{"material": "amorphous SiO₂/largely crystalline HfO₂ with an oxide layer of 75% Zr and 25% La", "family": "dipole layers between amorphous silica and largely crystalline hafnia", "design": {"dopant": "La", "codopant": "Zr", "share": 75}, "added_cations_1e14_per_cm2": {"La": 1.81, "Zr": 5.44}, "method": "Learned potentials made this structure. NEP89 quenched the two films, and PET-MAD relaxed them, and then, with every mass set to 25 u, melted the middle of the stack at 5000 K, held it at 3200 K for 4.5 ps, cooled it to 1400 K in 9 ps and then to 100 K, and relaxed it. r²SCAN at 500 eV (PAW, Γ point, dipole correction) then relaxed it for up to 12 steps, towards 0.12 eV/Å. Atoms tagged 0 stayed where the potentials put them, and those tagged 2 moved as one body. The undoped stacks' and crystalline oxides' values were calculated beforehand in the DFT code, with the same PAW files. A threshold shift is the vacuum step of a blank, which is the same stack with a layer of HfO₂, less this stack's.", "check_against_measurements": "This method missed its check: for six elements, differences between mean shifts were 0.32 V off, where 0.25 was allowed and predicting no change gives 0.44. That supports a large change's direction, and not its size. The other quantities are unchecked. No measured shift was compared for Zr.", "limits": "There is no silicon channel, gate metal or fixed charge, and the layer was put at the interface by hand. The potentials have no explicit long-range electrostatics. PET-MAD's energies favour large dipoles more than r²SCAN's do, so it probably exaggerates differences between layers. The slab's free faces can set its gap. The melt's height is fixed by an assumed volume for each oxide, which the added thickness mostly repeats.", "note": "This is one small glass. Its step scatters from glass to glass by 0.6 to 1.2 V, depending on the layer, so only the mean of many is a prediction. A state's shares are as the DFT code divides it among the atoms, and another division would give other shares.", "zero_of_the_shifts": "The blank only adds HfO₂ to HfO₂, which should shift nothing, yet its vacuum step lies 0.26 ± 0.05 V from that of the stack with no layer, for an unknown cause. So the zero of these shifts is unsure by about that much, and those from the blank were mostly more negative than the measured ones. This layer's mean shift is negative from the blank and positive from the stack with no layer, so the calculation doesn't show which way it moves a threshold.", "threshold_shift_of_all_cells_V": {"mean": -0.254, "standard_error": 0.067, "cells": 128, "mean_from_the_stack_with_no_layer": 0.01}, "r2SCAN": {"vacuum_step_hafnia_less_silica_eV": -0.001, "slab_gap_eV": 4.044, "highest_filled_state_shares": {"O": 0.92, "Si": 0.0, "Hf": 0.02, "Zr": 0.03, "La": 0.03}, "lowest_empty_state_shares": {"O": 0.24, "Si": 0.01, "Hf": 0.02, "Zr": 0.16, "La": 0.58}, "threshold_shift_V": -0.773, "largest_force_left_eV_per_angstrom": 0.197, "dopants": {"La": {"effective_coordination_number": 4.44, "oxygen_bond_angstrom": 2.41, "share_of_its_oxygens_on_Si": 0.11, "share_of_its_oxygens_on_Hf": 0.67}, "Zr": {"effective_coordination_number": 5.04, "oxygen_bond_angstrom": 2.071, "share_of_its_oxygens_on_Si": 0.17, "share_of_its_oxygens_on_Hf": 0.57}}, "Si_O_Si_bridges": 46, "oxygens_on_one_Si": 4, "O_O_bonds": 0}, "structure_from_the_learned_potentials": {"cell_angstrom": [10.5, 10.5, 29.0], "elements": "O O O O O O Si O O O O Si O Si O O O O O O Si Si O O O Si O O Si Si O O Si O O O Si Si O O O Si O Si O Si O O O O O Si Si Si O O Si Si O Si O Si O Si O O O Si O O O Si O O O Hf O O O Hf Hf Hf O O O Hf Hf O O O O O O O O O O O Hf O O Hf O Hf O Hf O O Hf Hf O O Hf O O Hf Hf Hf O O O O O Hf Hf Hf O O O O O O Hf O O O Hf Hf O O Hf Hf O O O O O O O Zr La O O Zr Zr Zr La O O Zr Zr O O O O O O", "tags": "10001101011011010100010001101011110100110100101110011000110110110010001012112222121121221212222111111221211221212112211222212111121221121112221211111111111111111111111", "positions_angstrom": [[3.225, 6.892, 11.443], [0.661, 9.747, 8.03], [6.392, 0.08, 5.765], [7.056, 6.276, 7.655], [10.336, 5.254, 12.178], [6.54, 4.485, 9.505], [3.548, 4.322, 8.276], [0.729, 0.291, 12.952], [1.014, 5.761, 5.407], [2.011, 9.003, 10.376], [6.16, 8.042, 12.681], [2.032, 4.522, 5.706], [7.401, 8.172, 10.392], [6.598, 9.48, 9.815], [0.21, 8.219, 5.912], [8.713, 2.259, 9.376], [8.786, 9.761, 6.754], [3.596, 5.399, 9.446], [6.623, 9.384, 8.179], [3.448, 2.837, 8.924], [7.683, 5.137, 8.585], [5.273, 9.422, 12.405], [4.848, 4.446, 7.307], [6.923, 8.059, 5.829], [3.56, 4.6, 5.054], [10.404, 5.818, 9.288], [9.462, 2.392, 15.275], [0.083, 6.417, 7.818], [1.599, 10.145, 9.32], [8.781, 2.547, 7.779], [9.079, 1.156, 11.799], [2.343, 4.482, 11.654], [1.792, 7.62, 11.139], [3.762, 9.52, 12.934], [0.452, 0.403, 5.651], [0.58, 2.724, 11.93], [10.4, 6.648, 6.208], [6.131, 1.59, 6.332], [0.448, 4.345, 9.773], [8.832, 7.533, 12.487], [1.228, 3.154, 5.257], [0.782, 4.209, 11.373], [7.602, 1.926, 6.891], [0.953, 1.858, 6.218], [0.809, 6.812, 10.158], [5.069, 4.354, 5.7], [8.807, 5.807, 9.574], [5.252, 9.528, 10.752], [7.112, 2.94, 11.443], [2.431, 1.623, 6.827], [10.278, 2.245, 7.272], [0.236, 1.174, 11.687], [7.974, 1.732, 10.715], [3.51, 1.493, 8.019], [5.62, 2.829, 5.38], [5.017, 1.381, 7.486], [7.367, 7.348, 11.816], [6.449, 4.418, 11.126], [8.871, 6.285, 5.722], [3.559, 5.344, 11.062], [0.759, 0.716, 10.226], [7.275, 6.494, 6.063], [7.159, 5.731, 11.755], [10.18, 6.706, 12.917], [2.263, 4.556, 7.318], [8.531, 4.134, 7.647], [7.201, 0.431, 10.209], [10.399, 9.663, 6.584], [6.222, 5.468, 5.308], [3.064, 0.186, 8.829], [0.933, 7.692, 12.513], [7.186, 9.444, 6.644], [9.244, 6.461, 18.37], [4.08, 10.153, 23.934], [4.08, 9.08, 19.817], [9.288, 7.952, 19.776], [9.317, 2.506, 21.932], [7.577, 7.713, 23.888], [7.582, 10.156, 23.936], [5.828, 3.754, 23.516], [5.725, 2.4, 19.658], [7.579, 1.096, 22.411], [6.017, 8.989, 18.123], [2.497, 8.876, 17.784], [4.078, 2.46, 23.883], [0.532, 9.806, 17.658], [4.083, 6.34, 22.41], [9.33, 10.476, 22.122], [0.498, 5.335, 16.72], [4.077, 4.904, 23.942], [0.55, 6.579, 20.299], [2.323, 2.5, 21.931], [0.583, 4.9, 23.946], [9.325, 7.754, 21.931], [5.832, 10.477, 22.119], [4.163, 6.939, 15.963], [2.287, 0.922, 18.073], [5.896, 6.48, 18.084], [2.332, 2.336, 19.689], [7.53, 6.534, 20.262], [0.645, 3.057, 18.342], [5.832, 9.005, 23.509], [5.826, 2.504, 21.928], [3.923, 5.004, 18.541], [7.578, 4.905, 23.946], [9.434, 2.298, 19.654], [9.016, 9.017, 17.933], [0.573, 2.458, 23.887], [9.327, 3.755, 23.521], [5.846, 7.794, 19.8], [5.831, 5.224, 22.126], [4.044, 1.285, 20.297], [7.58, 6.344, 22.416], [4.112, 6.547, 20.215], [9.292, 4.299, 19.59], [2.333, 9.002, 23.509], [0.584, 6.338, 22.414], [7.612, 10.454, 18.431], [7.536, 2.953, 18.27], [2.339, 7.749, 21.924], [7.572, 2.462, 23.889], [4.087, 7.711, 23.882], [9.331, 5.228, 22.134], [2.341, 7.917, 19.78], [4.079, 1.091, 22.409], [0.549, 5.125, 18.748], [2.278, 6.476, 18.37], [7.607, 1.322, 20.19], [0.604, 1.424, 20.357], [0.588, 7.708, 23.881], [9.474, 0.895, 18.184], [2.331, 5.222, 22.124], [9.33, 9.007, 23.514], [2.996, 4.678, 16.727], [2.308, 4.363, 19.682], [0.581, 10.149, 23.94], [7.571, 5.083, 18.678], [4.025, 10.282, 18.18], [4.028, 2.98, 18.498], [2.328, 10.474, 22.12], [0.579, 1.09, 22.413], [2.329, 3.754, 23.516], [7.587, 9.11, 20.037], [5.832, 7.753, 21.924], [4.9, 4.599, 11.583], [2.165, 8.341, 14.93], [3.353, 1.252, 14.929], [10.147, 6.434, 14.477], [7.422, 0.638, 16.143], [7.785, 2.907, 16.234], [1.6, 2.799, 16.259], [8.002, 4.955, 16.64], [0.583, 9.045, 19.62], [5.77, 7.885, 16.427], [5.406, 0.903, 15.055], [9.275, 6.739, 16.271], [9.205, 0.285, 14.622], [0.35, 7.996, 16.683], [5.805, 4.394, 19.498], [2.3, 10.084, 14.225], [2.166, 6.864, 16.32], [6.067, 0.08, 13.314], [4.732, 9.804, 16.183], [7.607, 7.724, 15.657], [6.115, 2.753, 15.217], [5.74, 0.946, 18.248], [0.706, 0.201, 15.761]]}, "structure_after_r2SCAN": {"cell_angstrom": [10.5, 10.5, 29.0], "elements": "O O O O O O Si O O O O Si O Si O O O O O O Si Si O O O Si O O Si Si O O Si O O O Si Si O O O Si O Si O Si O O O O O Si Si Si O O Si Si O Si O Si O Si O O O Si O O O Si O O O Hf O O O Hf Hf Hf O O O Hf Hf O O O O O O O O O O O Hf O O Hf O Hf O Hf O O Hf Hf O O Hf O O Hf Hf Hf O O O O O Hf Hf Hf O O O O O O Hf O O O Hf Hf O O Hf Hf O O O O O O O Zr La O O Zr Zr Zr La O O Zr Zr O O O O O O", "tags": "10001101011011010100010001101011110100110100101110011000110110110010001012112222121121221212222111111221211221212112211222212111121221121112221211111111111111111111111", "positions_angstrom": [[3.176, 6.8, 11.481], [0.661, 9.747, 8.03], [6.392, 0.08, 5.765], [7.056, 6.276, 7.655], [10.365, 5.251, 12.135], [6.544, 4.458, 9.488], [3.548, 4.322, 8.276], [0.721, 0.176, 12.893], [1.014, 5.761, 5.407], [2.037, 8.932, 10.284], [6.05, 7.864, 12.577], [2.032, 4.522, 5.706], [7.409, 8.141, 10.379], [6.571, 9.432, 9.806], [0.21, 8.219, 5.912], [8.687, 2.199, 9.356], [8.786, 9.761, 6.754], [3.602, 5.393, 9.446], [6.623, 9.384, 8.179], [3.448, 2.837, 8.924], [7.683, 5.137, 8.585], [5.13, 9.227, 12.293], [4.848, 4.446, 7.307], [6.923, 8.059, 5.829], [3.56, 4.6, 5.054], [10.406, 5.788, 9.278], [9.332, 1.912, 14.999], [0.083, 6.417, 7.818], [1.609, 10.129, 9.312], [8.781, 2.547, 7.779], [9.061, 1.027, 11.729], [2.336, 4.36, 11.599], [1.8, 7.593, 11.109], [3.599, 9.212, 12.734], [0.452, 0.403, 5.651], [0.487, 2.68, 11.917], [10.4, 6.648, 6.208], [6.131, 1.59, 6.332], [0.416, 4.294, 9.74], [8.789, 7.515, 12.475], [1.228, 3.154, 5.257], [0.757, 4.146, 11.339], [7.602, 1.926, 6.891], [0.953, 1.858, 6.218], [0.847, 6.738, 10.142], [5.069, 4.354, 5.7], [8.809, 5.808, 9.566], [5.18, 9.387, 10.648], [7.126, 2.893, 11.427], [2.431, 1.623, 6.827], [10.278, 2.245, 7.272], [0.223, 1.101, 11.687], [7.952, 1.665, 10.696], [3.51, 1.493, 8.019], [5.62, 2.829, 5.38], [5.017, 1.381, 7.486], [7.335, 7.272, 11.779], [6.452, 4.359, 11.11], [8.871, 6.285, 5.722], [3.544, 5.276, 11.062], [0.783, 0.696, 10.217], [7.275, 6.494, 6.063], [7.203, 5.65, 11.728], [10.166, 6.701, 12.861], [2.263, 4.556, 7.318], [8.531, 4.134, 7.647], [7.099, 0.403, 10.226], [10.399, 9.663, 6.584], [6.222, 5.468, 5.308], [3.064, 0.186, 8.829], [0.862, 7.761, 12.429], [7.186, 9.444, 6.644], [9.073, 5.935, 18.157], [3.908, 9.566, 23.617], [3.942, 8.505, 19.686], [9.109, 7.417, 19.529], [9.144, 1.919, 21.615], [7.404, 7.126, 23.571], [7.41, 9.569, 23.62], [5.655, 3.167, 23.199], [5.564, 1.885, 19.3], [7.406, 0.508, 22.094], [5.725, 8.524, 17.873], [2.354, 8.464, 17.747], [3.905, 1.873, 23.566], [0.412, 9.305, 17.476], [3.91, 5.753, 22.094], [9.157, 9.889, 21.806], [0.163, 4.843, 16.419], [3.904, 4.316, 23.625], [0.403, 6.007, 20.0], [2.15, 1.913, 21.614], [0.41, 4.313, 23.629], [9.152, 7.167, 21.614], [5.659, 9.89, 21.802], [3.939, 6.178, 16.084], [2.081, 0.435, 17.786], [5.869, 6.016, 17.84], [2.13, 1.831, 19.372], [7.367, 5.977, 20.004], [0.418, 2.514, 18.091], [5.659, 8.418, 23.192], [5.653, 1.916, 21.611], [3.716, 4.504, 18.134], [7.405, 4.318, 23.629], [9.254, 1.754, 19.371], [8.776, 8.398, 17.449], [0.4, 1.871, 23.57], [9.154, 3.168, 23.204], [5.676, 7.261, 19.516], [5.658, 4.637, 21.81], [3.879, 0.677, 19.909], [7.407, 5.756, 22.099], [3.92, 5.964, 19.852], [9.111, 3.756, 19.327], [2.16, 8.415, 23.192], [0.411, 5.75, 22.097], [7.432, 9.919, 18.04], [7.417, 2.445, 17.964], [2.166, 7.162, 21.607], [7.399, 1.875, 23.572], [3.914, 7.124, 23.565], [9.158, 4.641, 21.817], [2.167, 7.331, 19.488], [3.906, 0.504, 22.092], [0.35, 4.579, 18.432], [2.061, 5.929, 18.022], [7.4, 0.754, 19.837], [0.431, 0.862, 20.051], [0.415, 7.121, 23.564], [9.317, 0.279, 17.938], [2.158, 4.635, 21.807], [9.158, 8.42, 23.197], [2.632, 4.024, 16.405], [2.132, 3.844, 19.329], [0.408, 9.562, 23.623], [7.405, 4.574, 18.412], [3.858, 9.778, 18.112], [3.846, 2.477, 18.21], [2.155, 9.887, 21.803], [0.406, 0.503, 22.096], [2.156, 3.167, 23.2], [7.434, 8.563, 19.673], [5.659, 7.166, 21.607], [4.905, 4.553, 11.565], [2.196, 7.769, 14.746], [3.187, 0.78, 14.854], [10.168, 6.454, 14.412], [7.298, 0.146, 15.894], [7.683, 2.537, 15.949], [1.386, 2.186, 15.947], [7.862, 4.533, 16.369], [0.34, 8.493, 19.397], [5.492, 7.36, 16.177], [5.235, 0.483, 15.062], [9.045, 6.472, 16.169], [9.02, -0.216, 14.361], [0.341, 7.458, 16.646], [5.634, 3.862, 19.157], [2.189, 9.577, 14.162], [1.855, 6.19, 15.96], [5.878, -0.138, 13.222], [4.498, 9.218, 15.876], [7.316, 7.207, 15.365], [5.958, 2.348, 15.076], [5.556, 0.498, 17.794], [0.539, -0.44, 15.515]]}, "run_times": ["melt and quench of 2 cells with the learned potential PET-MAD, 64 runs (167 atoms): 2,457 to 5,868 s each on 4 vCPUs (AMD EPYC, Intel Xeon).", "r²SCAN relaxation, 128 runs (167 atoms): 83 to 925 s each on 16 vCPUs (AMD EPYC, Intel Xeon).", "HSE06 single point, 4 runs (167 atoms): 431 to 597 s each on 16 vCPUs (AMD EPYC)."]}